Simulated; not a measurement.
{"material": "amorphous SiO₂/largely crystalline HfO₂ with an oxide layer of 75% Dy and 25% Sm", "family": "dipole layers between amorphous silica and largely crystalline hafnia", "design": {"dopant": "Dy", "codopant": "Sm", "share": 25}, "added_cations_1e14_per_cm2": {"Dy": 5.44, "Sm": 1.81}, "method": "Learned potentials made this structure. NEP89 quenched the two films, and PET-MAD relaxed them, and then, with every mass set to 25 u, melted the middle of the stack at 5000 K, held it at 3200 K for 4.5 ps, cooled it to 1400 K in 9 ps and then to 100 K, and relaxed it. r²SCAN in our DFT code at 500 eV (PAW, Γ point, dipole correction) then relaxed it for up to 12 steps, towards 0.12 eV/Å. Atoms tagged 0 stayed where the potentials put them, and those tagged 2 moved as one body. The undoped stacks' and crystalline oxides' values were calculated beforehand in our DFT code, with the same PAW files. A threshold shift is the vacuum step of a blank, which is the same stack with a layer of HfO₂, less this stack's. The learned potential is poor for open 4f shells, so it melted Y in place of Dy, and only the DFT relaxation tells the two apart. There Dy is trivalent, with its 4f electrons held in the core, so their levels are left out of the gap. The learned potential is poor for open 4f shells, so it melted Y in place of Sm, and only the DFT relaxation tells the two apart. There Sm is trivalent, with its 4f electrons held in the core, so their levels are left out of the gap.", "check_against_measurements": "This method missed its check: for six elements, differences between mean shifts were 0.32 V off, where 0.25 was allowed and predicting no change gives 0.44. That supports a large change's direction, and not its size. The other quantities are unchecked. Measured with Dy alone, in other stacks: about −0.25 V from a 1 nm cap, of which an unknown share reached the interface (Van Elshocht et al., Journal of Vacuum Science and Technology B 27, 209, 2009). No measured shift was compared for Sm.", "limits": "There is no silicon channel, gate metal or fixed charge, and the layer was put at the interface by hand. The potentials have no explicit long-range electrostatics. PET-MAD's energies favour large dipoles more than r²SCAN's do, so it probably exaggerates differences between layers. The slab's free faces can set its gap. The melt's height is fixed by an assumed volume for each oxide, which the added thickness mostly repeats.", "note": "This is one small glass. Its step scatters from glass to glass by 0.6 to 1.2 V, depending on the layer, so only the mean of many is a prediction. A state's shares are as our DFT code divides it among the atoms, and another division would give other shares.", "caution": "Some of these results are doubtful; see the notes after them.", "zero_of_the_shifts": "The blank only adds HfO₂ to HfO₂, which should shift nothing, yet its vacuum step lies 0.26 ± 0.05 V from that of the stack with no layer, for an unknown cause. So the zero of these shifts is unsure by about that much, and those from the blank were mostly more negative than the measured ones.", "threshold_shift_of_all_cells_V": {"mean": -0.396, "standard_error": 0.062, "cells": 128, "mean_from_the_stack_with_no_layer": -0.131}, "r2SCAN": {"vacuum_step_hafnia_less_silica_eV": -0.778, "slab_gap_eV": 4.124, "highest_filled_state_shares": {"O": 0.95, "Si": 0.0, "Hf": 0.05, "Dy": 0.0, "Sm": 0.0}, "lowest_empty_state_shares": {"O": 0.62, "Si": 0.04, "Hf": 0.1, "Dy": 0.14, "Sm": 0.1}, "threshold_shift_V": -0.793, "largest_force_left_eV_per_angstrom": 0.333, "dopants": {"Dy": {"effective_coordination_number": 5.62, "oxygen_bond_angstrom": 2.255, "share_of_its_oxygens_on_Si": 0.48, "share_of_its_oxygens_on_Hf": 0.56}, "Sm": {"effective_coordination_number": 5.24, "oxygen_bond_angstrom": 2.286, "share_of_its_oxygens_on_Si": 0.45, "share_of_its_oxygens_on_Hf": 0.64}}, "Si_O_Si_bridges": 40, "oxygens_on_one_Si": 17, "O_O_bonds": 0}, "structure_from_the_learned_potentials": {"cell_angstrom": [10.5, 10.5, 29.0], "elements": "O Si Si O O Si Si O O Si O O O O O O Si Si O O O O O Si O O O O O Si O O Si Si Si O O O O O Si O Si O O Si O Si O O O O O O Si Si Si O Si O Si O O O O O Si Si Si O O O O O O O Hf O O Hf Hf O Hf O Hf O O Hf O O O Hf O O Hf O Hf O O Hf O O O O Hf O O O Hf Hf O O O Hf O Hf O Hf O O O Hf O Hf O Hf O O O Hf O O Hf O O Hf O Hf O O O Hf O O Dy O Dy O O Sm Dy O O Dy Dy O O O Dy O O O O Sm", "tags": "01110110100100100000110011110000010110001101001101000110001101001101100012212112121121211212222111121122221221122221211121122112121112212211212211111111111111111111", "positions_angstrom": [[3.617, 1.126, 7.438], [0.712, 0.785, 16.435], [9.524, 1.729, 14.372], [1.425, 2.82, 11.566], [2.63, 7.328, 5.612], [8.803, 8.15, 12.186], [1.616, 1.375, 10.873], [6.095, 4.151, 5.849], [8.611, 1.238, 13.108], [1.507, 3.139, 6.234], [9.418, 0.23, 6.065], [1.766, 8.297, 9.962], [2.141, 4.634, 5.995], [0.182, 6.115, 6.057], [5.925, 3.0, 10.358], [10.441, 2.784, 5.902], [6.279, 2.517, 6.039], [1.749, 6.162, 6.388], [7.219, 9.412, 6.917], [8.988, 1.961, 7.988], [1.882, 0.238, 11.987], [2.215, 4.816, 13.359], [2.459, 2.173, 5.338], [8.832, 9.543, 7.018], [8.503, 7.022, 11.035], [4.524, 8.705, 10.96], [0.498, 6.282, 10.944], [2.294, 7.722, 12.467], [9.32, 8.074, 6.622], [2.61, 7.685, 8.707], [4.846, 8.746, 6.378], [6.202, 2.205, 7.638], [6.778, 5.261, 6.839], [7.862, 0.557, 11.858], [9.443, 6.507, 6.993], [0.111, 2.758, 13.789], [6.286, 0.896, 11.958], [1.699, 2.822, 7.829], [9.465, 6.393, 8.625], [7.808, 2.2, 5.587], [8.158, 6.087, 14.418], [8.373, 1.09, 10.426], [3.26, 8.761, 6.155], [9.137, 4.562, 10.583], [5.09, 1.649, 5.322], [9.194, 1.832, 6.364], [2.908, 1.519, 9.872], [1.157, 7.777, 11.352], [9.324, 9.931, 8.517], [5.79, 6.367, 10.876], [3.969, 6.852, 9.021], [2.619, 8.9, 7.633], [6.53, 4.688, 8.339], [0.37, 1.074, 9.853], [5.457, 2.306, 11.937], [3.077, 2.262, 8.465], [6.088, 8.315, 7.285], [6.265, 6.781, 6.794], [9.534, 6.058, 10.173], [9.029, 4.642, 18.171], [3.602, 1.123, 5.807], [4.044, 1.749, 12.476], [8.343, 5.433, 6.494], [1.749, 6.509, 7.995], [8.747, 2.44, 15.59], [10.372, 8.54, 12.011], [5.746, 3.326, 8.716], [9.421, 0.918, 9.195], [5.109, 7.54, 10.036], [5.972, 8.356, 8.917], [3.092, 10.142, 5.305], [4.138, 3.494, 8.565], [4.215, 4.221, 17.913], [0.266, 7.978, 21.672], [0.315, 9.729, 23.627], [6.834, 9.667, 20.029], [1.681, 9.727, 22.152], [8.6, 5.071, 13.247], [9.576, 9.819, 19.69], [6.93, 2.72, 22.17], [8.138, 9.616, 18.353], [5.518, 0.975, 21.682], [5.395, 4.398, 16.077], [3.902, 3.115, 15.564], [9.522, 4.472, 23.262], [9.812, 0.759, 17.466], [8.374, 9.725, 23.692], [8.151, 6.436, 17.65], [9.008, 7.335, 19.163], [8.041, 4.47, 21.883], [1.34, 6.859, 15.17], [6.93, 6.222, 22.17], [3.116, 9.725, 23.686], [8.376, 6.225, 23.692], [1.681, 2.726, 22.149], [4.385, 9.716, 19.721], [0.26, 8.038, 19.611], [7.2, 0.887, 18.114], [1.575, 1.173, 18.009], [6.933, 9.722, 22.166], [1.418, 2.724, 20.091], [1.537, 9.736, 20.006], [5.56, 2.721, 23.642], [5.514, 4.47, 21.684], [1.68, 6.227, 22.152], [2.796, 7.978, 21.868], [6.738, 6.253, 20.023], [8.044, 7.972, 21.878], [9.52, 7.974, 23.262], [5.551, 4.738, 19.467], [4.159, 6.225, 19.665], [5.516, 7.966, 21.683], [8.374, 2.72, 23.695], [9.522, 0.974, 23.261], [5.56, 6.219, 23.643], [0.241, 1.017, 19.554], [0.264, 4.476, 21.67], [5.624, 0.902, 19.496], [6.278, 2.817, 19.956], [6.564, 5.922, 14.825], [0.317, 2.727, 23.627], [2.889, 2.718, 17.34], [1.512, 4.213, 17.905], [4.263, 4.475, 23.264], [5.559, 9.723, 23.633], [0.211, 4.266, 19.461], [9.444, 2.541, 19.384], [2.798, 0.975, 21.866], [6.629, 3.256, 17.017], [4.263, 7.974, 23.264], [1.17, 6.138, 19.915], [1.214, 7.907, 17.87], [8.369, 2.56, 17.534], [2.794, 4.479, 21.868], [0.316, 6.225, 23.628], [5.345, 7.96, 19.508], [0.269, 0.98, 21.67], [4.264, 0.974, 23.262], [10.255, 0.398, 15.012], [1.606, 9.92, 16.258], [8.047, 0.973, 21.875], [2.858, 6.574, 14.125], [3.117, 2.726, 23.679], [3.117, 6.228, 23.683], [0.094, 8.43, 15.727], [6.205, 5.754, 17.517], [5.358, 7.643, 16.018], [3.963, 5.961, 15.778], [4.168, 1.322, 18.15], [2.827, 9.78, 18.198], [0.163, 4.349, 12.373], [8.983, 6.12, 15.795], [1.58, 2.062, 15.82], [2.449, 2.673, 13.789], [2.694, 6.17, 17.966], [7.918, 9.447, 11.941], [5.99, 3.513, 12.838], [4.046, 8.0, 17.716], [7.06, 4.859, 11.536], [8.488, 7.603, 13.699], [8.804, 8.471, 16.84], [6.62, 8.242, 17.896], [4.167, 8.316, 14.304], [3.73, 9.71, 12.527]]}, "structure_after_r2SCAN": {"cell_angstrom": [10.5, 10.5, 29.0], "elements": "O Si Si O O Si Si O O Si O O O O O O Si Si O O O O O Si O O O O O Si O O Si Si Si O O O O O Si O Si O O Si O Si O O O O O O Si Si Si O Si O Si O O O O O Si Si Si O O O O O O O Hf O O Hf Hf O Hf O Hf O O Hf O O O Hf O O Hf O Hf O O Hf O O O O Hf O O O Hf Hf O O O Hf O Hf O Hf O O O Hf O Hf O Hf O O O Hf O O Hf O O Hf O Hf O O O Hf O O Dy O Dy O O Sm Dy O O Dy Dy O O O Dy O O O O Sm", "tags": "01110110100100100000110011110000010110001101001101000110001101001101100012212112121121211212222111121122221221122221211121122112121112212211212211111111111111111111", "positions_angstrom": [[3.617, 1.126, 7.438], [0.773, 0.864, 15.98], [9.506, 1.946, 14.114], [1.548, 2.975, 11.239], [2.63, 7.328, 5.612], [8.814, 8.356, 12.052], [1.587, 1.44, 10.788], [6.095, 4.151, 5.849], [8.449, 1.501, 12.945], [1.507, 3.139, 6.234], [9.418, 0.23, 6.065], [1.832, 8.362, 9.952], [2.141, 4.634, 5.995], [0.182, 6.115, 6.057], [5.944, 3.108, 10.388], [10.441, 2.784, 5.902], [6.279, 2.517, 6.039], [1.749, 6.162, 6.388], [7.219, 9.412, 6.917], [8.988, 1.961, 7.988], [1.818, 0.442, 12.018], [2.286, 4.95, 13.024], [2.459, 2.173, 5.338], [8.832, 9.543, 7.018], [8.35, 7.197, 10.985], [4.439, 8.708, 10.915], [0.334, 6.522, 10.911], [1.908, 7.944, 12.603], [9.32, 8.074, 6.622], [2.61, 7.685, 8.707], [4.846, 8.746, 6.378], [6.202, 2.205, 7.638], [6.778, 5.261, 6.839], [7.728, 0.633, 11.813], [9.443, 6.507, 6.993], [0.108, 2.879, 13.425], [6.145, 0.949, 11.917], [1.699, 2.822, 7.829], [9.465, 6.393, 8.625], [7.808, 2.2, 5.587], [8.51, 6.196, 14.181], [8.216, 1.017, 10.331], [3.26, 8.761, 6.155], [8.978, 4.699, 10.552], [5.09, 1.649, 5.322], [9.194, 1.832, 6.364], [2.878, 1.378, 9.782], [1.026, 8.004, 11.276], [9.324, 9.931, 8.517], [5.73, 6.394, 10.917], [3.969, 6.852, 9.021], [2.619, 8.9, 7.633], [6.53, 4.688, 8.339], [0.273, 1.118, 9.883], [5.452, 2.442, 11.888], [3.077, 2.262, 8.465], [6.088, 8.315, 7.285], [6.265, 6.781, 6.794], [9.374, 6.19, 10.172], [9.148, 4.684, 17.881], [3.602, 1.123, 5.807], [3.991, 1.962, 12.263], [8.343, 5.433, 6.494], [1.749, 6.509, 7.995], [8.762, 2.702, 15.335], [10.228, 8.944, 11.543], [5.746, 3.326, 8.716], [9.359, 0.908, 9.188], [5.086, 7.553, 10.033], [5.972, 8.356, 8.917], [3.092, 10.142, 5.305], [4.138, 3.494, 8.565], [4.318, 4.327, 17.381], [0.57, 8.024, 21.165], [0.619, 9.776, 23.12], [7.103, 9.744, 19.548], [1.984, 9.774, 21.645], [8.965, 5.151, 13.077], [9.832, 9.871, 19.24], [7.233, 2.767, 21.663], [8.389, 9.741, 17.904], [5.822, 1.022, 21.175], [5.569, 4.313, 15.529], [4.029, 3.042, 15.176], [9.825, 4.518, 22.755], [9.933, 0.872, 17.098], [8.677, 9.772, 23.185], [8.321, 6.527, 17.408], [9.302, 7.348, 18.857], [8.345, 4.517, 21.376], [1.797, 6.715, 15.226], [7.233, 6.268, 21.663], [3.42, 9.772, 23.179], [8.679, 6.271, 23.185], [1.984, 2.773, 21.642], [4.661, 9.711, 19.201], [0.535, 8.118, 19.144], [7.322, 0.924, 17.589], [1.734, 1.164, 17.502], [7.236, 9.769, 21.659], [1.715, 2.788, 19.549], [1.814, 9.815, 19.523], [5.863, 2.767, 23.136], [5.818, 4.517, 21.177], [1.983, 6.274, 21.645], [3.099, 8.024, 21.361], [7.04, 6.238, 19.387], [8.348, 8.019, 21.372], [9.823, 8.02, 22.755], [5.848, 4.701, 18.791], [4.475, 6.222, 19.143], [5.819, 8.013, 21.176], [8.678, 2.767, 23.188], [9.825, 1.021, 22.754], [5.864, 6.266, 23.136], [0.487, 1.066, 19.097], [0.568, 4.523, 21.163], [5.835, 0.941, 19.04], [6.644, 2.833, 19.486], [6.874, 6.041, 14.175], [0.62, 2.773, 23.12], [2.99, 2.793, 16.96], [1.628, 4.302, 17.41], [4.566, 4.521, 22.757], [5.863, 9.77, 23.126], [0.427, 4.339, 19.016], [9.675, 2.595, 19.037], [3.102, 1.022, 21.359], [6.679, 3.47, 16.965], [4.567, 8.02, 22.757], [1.472, 6.205, 19.399], [1.477, 8.055, 17.404], [8.46, 2.681, 17.31], [3.098, 4.526, 21.361], [0.619, 6.271, 23.121], [5.589, 7.939, 19.014], [0.573, 1.027, 21.163], [4.568, 1.02, 22.756], [10.203, 0.58, 14.666], [1.695, 10.035, 15.631], [8.35, 1.02, 21.368], [3.018, 6.629, 13.813], [3.421, 2.773, 23.172], [3.421, 6.274, 23.176], [0.387, 8.325, 15.338], [6.398, 5.849, 16.865], [5.686, 7.612, 15.554], [4.353, 5.879, 15.153], [4.331, 1.461, 17.789], [3.089, 9.815, 17.616], [0.31, 4.485, 12.03], [9.221, 6.159, 15.593], [1.588, 2.211, 15.455], [2.414, 2.805, 13.508], [2.876, 6.21, 17.432], [7.751, 9.538, 12.105], [6.006, 3.523, 12.965], [4.334, 7.952, 17.187], [7.066, 5.038, 11.802], [8.983, 7.716, 13.554], [9.176, 8.539, 16.524], [6.916, 8.278, 17.433], [4.268, 8.367, 14.026], [3.796, 9.965, 12.46]]}, "notes_on_the_results": {"known_limit": "Where our DFT code holds a lanthanide's 4f shell in the core, it uses pslibrary's PAW files with an added f projector. That projector was set by agreement with VASP, so a repeat in VASP isn't wholly independent. "}, "run_times": ["melt and quench of 2 cells with the learned potential PET-MAD, 64 runs (164 atoms): 2,102 to 5,793 s each on 4 vCPUs (AMD EPYC, Intel Xeon).", "r²SCAN relaxation in our DFT code, 128 runs (164 atoms): 162 to 1,256 s each on 16 vCPUs (AMD EPYC, Intel Xeon).", "HSE06 single point in our DFT code, 4 runs (164 atoms): 432 to 1,277 s each on 16 vCPUs (AMD EPYC, Intel Xeon)."]}